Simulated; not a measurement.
{"material": "amorphous La₀.₆Hf₀.₄O₁.₇ on InAlAs₂", "family": "amorphous insulators on silicon, germanium and other cubic channels", "design": {"channel": "InAlAs2", "host": "La", "guest": "Hf", "share": 0.4, "nitrogen": 0}, "what": "one cell of amorphous La₀.₆Hf₀.₄O₁.₇", "formula": "Hf15La22O63", "method": "Quenched from the melt with the learned potential PET-MAD, which also gave the vibrations, and relaxed with its cell in r²SCAN (our DFT code). The gap with vibrations is from one snapshot, so its difference from the gap at rest is noisy. A gap is at Γ. It passes over one filled level for every 20 anions, and up to as many empty ones that are spread over fewer than ten atoms. The optical permittivity is from r²SCAN in VASP.", "check_against_measurements": {"summary": "This method failed its check, against internal photoemission from one group on 12 channels and photoemission from seven groups on silicon. Between channels, a change in the insulator's conduction edge over the channel's valence edge was 0.68 eV off (root mean square), where 0.5 was allowed and predicting no change gives 0.70. A change of insulator was 0.69 eV off for electrons, against 0.64, and 0.87 for holes, against 0.92. Without silica, both were about twice as far off as predicting no change. Against internal photoemission, the conduction edges of insulators other than silica lay 0.5 eV too low on silicon, on average, and 0.5 eV too high on germanium. Barriers for holes were 0.7 eV too high on average, and Al₂O₃'s and HfO₂'s on silicon 0.9 to 2.3 eV too high. Nine of the alloy channels weren't compared, SiGe among them. The channel's gap, which the barrier for electrons subtracts, is unchecked, as are the density, the permittivity and the bonds.", "properties": {}}, "caveats": ["By our own rule, a cell is partly crystallised if its cations' strongest Bragg peak is over half a perfect crystal's. Glassy ones have 0.15 to 0.4 of it, and some lie between.", "The hybrid's gaps of these glasses can miss those of real films by about 2 eV either way. Silica's is 9.9 eV against a measured 8.9 (Afanas'ev and Stesmans, 2000)."], "quench_ps": 14.4, "partly_crystallised": false, "density_g_cm3": 7.186, "optical_permittivity_zz": 4.126, "gap_ev": {"r2scan": 4.203, "hse06": 5.202, "dielectric_dependent_pbe0": 5.881, "dielectric_dependent_pbe0_with_vibrations": 5.823}, "cations": {"Hf": {"anions_around": 5.867, "median_bond_angstrom": 2.085}, "La": {"anions_around": 6.682, "median_bond_angstrom": 2.475}}, "largest_force_left_ev_angstrom": 0.046, "structure_from_learned_potential": {"lattice_angstrom": [[11.569, 0.0, 0.0], [0.0, 11.569, 0.0], [0.0, 0.0, 11.569]], "sites_fractional": [["O", 0.275, 0.8809, 0.1731], ["La", 0.3142, 0.2364, 0.6852], ["O", 0.2988, 0.2004, 0.4709], ["O", 0.4332, 0.5345, 0.8215], ["La", 0.7464, 0.5197, 0.3944], ["La", 0.1272, 0.9352, 0.8318], ["O", 0.1196, 0.0952, 0.9855], ["La", 0.3039, 0.945, 0.5729], ["O", 0.658, 0.4628, 0.7761], ["O", 0.3289, 0.9672, 0.3763], ["Hf", 0.58, 0.5591, 0.9169], ["O", 0.8879, 0.1939, 0.1], ["O", 0.4423, 0.8262, 0.6607], ["O", 0.5677, 0.9414, 0.3805], ["O", 0.5623, 0.8445, 0.1361], ["Hf", 0.182, 0.7323, 0.1484], ["Hf", 0.7309, 0.9963, 0.4426], ["La", 0.8128, 0.2361, 0.294], ["O", 0.8894, 0.4609, 0.6694], ["La", 0.5686, 0.2561, 0.8892], ["O", 0.845, 0.4285, 0.2195], ["O", 0.8547, 0.864, 0.4437], ["La", 0.8266, 0.4305, 0.0226], ["Hf", 0.1609, 0.9625, 0.3096], ["O", 0.8512, 0.3481, 0.4553], ["O", 0.9543, 0.583, 0.4082], ["O", 0.1844, 0.0679, 0.6773], ["O", 0.2341, 0.3217, 0.8669], ["O", 0.2012, 0.631, 0.5126], ["La", 0.3408, 0.536, 0.3953], ["La", 0.0248, 0.4188, 0.5221], ["O", 0.6172, 0.2616, 0.2364], ["Hf", 0.5156, 0.3791, 0.1719], ["O", 0.1682, 0.4233, 0.3777], ["O", 0.2127, 0.115, 0.2263], ["O", 0.6909, 0.6295, 0.0487], ["O", 0.9685, 0.0098, 0.7366], ["O", 0.4543, 0.6065, 0.5538], ["O", 0.8637, 0.2932, 0.88], ["La", 0.8854, 0.828, 0.2453], ["La", 0.2911, 0.479, 0.9752], ["Hf", 0.5093, 0.4583, 0.6456], ["Hf", 0.2083, 0.26, 0.3376], ["O", 0.1, 0.7962, 0.3028], ["O", 0.0988, 0.3011, 0.1893], ["O", 0.3413, 0.4253, 0.6046], ["La", 0.4841, 0.1634, 0.401], ["O", 0.7163, 0.7001, 0.2867], ["La", 0.7941, 0.774, 0.9414], ["La", 0.2945, 0.6484, 0.691], ["O", 0.5627, 0.514, 0.2738], ["O", 0.6787, 0.1611, 0.4587], ["O", 0.7012, 0.6187, 0.5698], ["O", 0.0475, 0.2596, 0.6523], ["O", 0.013, 0.0009, 0.2207], ["O", 0.0521, 0.4793, 0.0117], ["O", 0.5032, 0.2975, 0.7116], ["La", 0.5689, 0.7585, 0.5113], ["Hf", 0.5808, 0.6667, 0.1833], ["O", 0.6936, 0.1471, 0.7679], ["O", 0.135, 0.5572, 0.8008], ["O", 0.9967, 0.8071, 0.9019], ["Hf", 0.7859, 0.5901, 0.7167], ["O", 0.6255, 0.4073, 0.0156], ["O", 0.4772, 0.0522, 0.1841], ["La", 0.0407, 0.7459, 0.5102], ["O", 0.6092, 0.3963, 0.5209], ["Hf", 0.4352, 0.8942, 0.2606], ["La", 0.3316, 0.1328, 0.0425], ["O", 0.469, 0.5705, 0.0624], ["O", 0.4128, 0.3141, 0.0415], ["O", 0.0124, 0.6903, 0.114], ["O", 0.2356, 0.5861, 0.2061], ["O", 0.8667, 0.0655, 0.5514], ["La", 0.0412, 0.4962, 0.2272], ["O", 0.0619, 0.2002, 0.4224], ["O", 0.7911, 0.9168, 0.0782], ["Hf", 0.6492, 0.0022, 0.1391], ["O", 0.7611, 0.0284, 0.272], ["La", 0.5521, 0.9858, 0.7508], ["O", 0.4539, 0.7269, 0.3106], ["O", 0.8811, 0.5862, 0.8817], ["O", 0.6785, 0.9195, 0.5949], ["O", 0.7556, 0.9246, 0.813], ["O", 0.4173, 0.1017, 0.8702], ["La", 0.7445, 0.2779, 0.6215], ["Hf", 0.0404, 0.1046, 0.5734], ["La", 0.0424, 0.3672, 0.823], ["Hf", 0.0484, 0.1455, 0.1304], ["O", 0.6516, 0.1001, 0.0026], ["Hf", 0.8406, 0.9105, 0.6661], ["O", 0.6585, 0.6829, 0.8209], ["O", 0.1738, 0.8125, 0.682], ["O", 0.2107, 0.6967, 0.9807], ["O", 0.4518, 0.0768, 0.6044], ["O", 0.3799, 0.3313, 0.283], ["Hf", 0.0477, 0.6406, 0.927], ["O", 0.1069, 0.9616, 0.4756], ["La", 0.8356, 0.0985, 0.9094], ["O", 0.8831, 0.744, 0.6763]]}, "structure_after_r2scan": {"lattice_angstrom": [[11.486, -0.306, 0.145], [-0.306, 11.702, 0.173], [0.145, 0.173, 11.602]], "sites_fractional": [["O", 0.2862, 0.9027, 0.1718], ["La", 0.3173, 0.2356, 0.7156], ["O", 0.2977, 0.1136, 0.3978], ["O", 0.4128, 0.576, 0.8538], ["La", 0.7618, 0.5154, 0.3938], ["La", 0.1297, 0.933, 0.8331], ["O", 0.1143, 0.076, 0.98], ["La", 0.3127, 0.9656, 0.5637], ["O", 0.6567, 0.468, 0.7831], ["O", 0.3025, 0.8732, 0.3918], ["Hf", 0.5709, 0.5597, 0.9156], ["O", 0.8862, 0.1738, 0.0899], ["O", 0.4399, 0.8344, 0.6592], ["O", 0.5557, 0.9269, 0.4003], ["O", 0.5628, 0.8308, 0.1423], ["Hf", 0.1788, 0.757, 0.1494], ["Hf", 0.7211, 0.9966, 0.4394], ["La", 0.8091, 0.2378, 0.2754], ["O", 0.8913, 0.4727, 0.6563], ["La", 0.584, 0.2607, 0.8864], ["O", 0.8435, 0.4378, 0.2138], ["O", 0.8373, 0.8666, 0.4474], ["La", 0.8159, 0.4478, 0.0227], ["Hf", 0.1774, 0.9797, 0.3182], ["O", 0.8769, 0.3464, 0.433], ["O", 0.9635, 0.586, 0.4042], ["O", 0.1869, 0.079, 0.6777], ["O", 0.2034, 0.3358, 0.85], ["O", 0.1877, 0.5999, 0.5357], ["La", 0.3458, 0.5356, 0.3925], ["La", 0.0456, 0.4232, 0.5173], ["O", 0.6173, 0.278, 0.2363], ["Hf", 0.5073, 0.3835, 0.1662], ["O", 0.1774, 0.4246, 0.3615], ["O", 0.2145, 0.1251, 0.2017], ["O", 0.6828, 0.6277, 0.0424], ["O", 0.9686, 0.0033, 0.7322], ["O", 0.4419, 0.5922, 0.5722], ["O", 0.8401, 0.3031, 0.887], ["La", 0.8877, 0.837, 0.2513], ["La", 0.282, 0.4622, 0.9715], ["Hf", 0.5297, 0.4551, 0.6319], ["Hf", 0.2124, 0.2571, 0.3235], ["O", 0.0937, 0.8128, 0.2984], ["O", 0.0795, 0.289, 0.206], ["O", 0.3965, 0.3649, 0.5462], ["La", 0.4957, 0.2234, 0.4331], ["O", 0.7278, 0.6896, 0.2801], ["La", 0.7911, 0.7761, 0.9351], ["La", 0.2964, 0.6669, 0.7035], ["O", 0.5632, 0.5057, 0.2881], ["O", 0.6915, 0.162, 0.4457], ["O", 0.6783, 0.5918, 0.5762], ["O", 0.9968, 0.2542, 0.6642], ["O", 0.0174, 0.0134, 0.2397], ["O", 0.0469, 0.4835, 0.0155], ["O", 0.4627, 0.36, 0.7699], ["La", 0.5682, 0.7537, 0.5262], ["Hf", 0.5838, 0.6564, 0.1928], ["O", 0.6905, 0.153, 0.7564], ["O", 0.1451, 0.5723, 0.8203], ["O", 0.9858, 0.8025, 0.8851], ["Hf", 0.7861, 0.5902, 0.7142], ["O", 0.6175, 0.4064, 0.0131], ["O", 0.4922, 0.0335, 0.1921], ["La", 0.0584, 0.7456, 0.5055], ["O", 0.6321, 0.3688, 0.5318], ["Hf", 0.439, 0.8807, 0.2775], ["La", 0.3552, 0.0962, 0.0562], ["O", 0.4676, 0.5461, 0.0841], ["O", 0.4032, 0.296, 0.0494], ["O", 0.0107, 0.6937, 0.1139], ["O", 0.2331, 0.613, 0.2022], ["O", 0.8665, 0.065, 0.5474], ["La", 0.0447, 0.4987, 0.2246], ["O", 0.1054, 0.224, 0.462], ["O", 0.801, 0.9146, 0.0717], ["Hf", 0.6538, 0.9872, 0.1295], ["O", 0.7524, 0.0194, 0.2677], ["La", 0.5541, 0.9922, 0.7535], ["O", 0.4661, 0.7124, 0.3219], ["O", 0.8849, 0.5865, 0.8742], ["O", 0.6713, 0.9222, 0.5991], ["O", 0.7526, 0.9276, 0.8068], ["O", 0.4137, 0.1076, 0.8608], ["La", 0.7856, 0.2612, 0.6071], ["Hf", 0.0424, 0.1061, 0.5836], ["La", 0.0169, 0.3923, 0.8147], ["Hf", 0.0491, 0.1375, 0.1231], ["O", 0.6432, 0.0817, 0.9881], ["Hf", 0.8384, 0.9095, 0.6555], ["O", 0.6572, 0.6826, 0.8147], ["O", 0.1788, 0.8202, 0.6681], ["O", 0.197, 0.7559, 0.974], ["O", 0.456, 0.1091, 0.6107], ["O", 0.3762, 0.3383, 0.2905], ["Hf", 0.05, 0.6531, 0.9373], ["O", 0.1008, 0.9725, 0.4787], ["La", 0.8399, 0.1004, 0.8994], ["O", 0.8747, 0.744, 0.6613]]}, "run_times": ["r²SCAN and HSE06 on the channel's crystal in our DFT code (8 atoms): 322 s on 16 vCPUs (Intel Xeon).", "melt, quench and vibrations of the glass with PET-MAD, 6 runs (100 atoms): 1,805 to 3,463 s each on 4 vCPUs (AMD EPYC).", "r²SCAN relaxation of the glass in our DFT code, 6 runs (100 atoms): 272 to 474 s each on 16 vCPUs (AMD EPYC, Intel Xeon).", "levels of the glass in our DFT code, once with HSE06 and twice with dielectric-dependent PBE0, 6 runs (100 atoms): 453 to 999 s each on 16 vCPUs (AMD EPYC, Intel Xeon).", "melt and quench of the insulator on the channel with PET-MAD, 10 runs (235 atoms): 519 to 1,931 s each on 16 vCPUs (AMD EPYC, Intel Xeon).", "r²SCAN relaxation of the stack in our DFT code, 10 runs (235 atoms): 306 to 987 s each on 16 vCPUs (AMD EPYC, Intel Xeon)."]}